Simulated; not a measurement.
{"formula": "TmB2C2", "space_group": "P4/mbm", "property": "Seebeck coefficient against doping and temperature", "of": {"carriers": "electrons"}, "method": {"name": "Boltzmann equation at a constant relaxation time, on r²SCAN's bands with spin–orbit coupling", "program": "VASP 6.6.1 and BoltzTraP2 26.3.1", "known_error": "In our tests on six undoped semimetals at 300 K, it had the wrong sign in four, and missed the measured coefficients by 9 to 177 μV/K. In later tests with our DFT code on ScAs and WSi₂, whose bands overlap by over 1 eV, it had the right signs, and missed their small coefficients by up to 7 μV/K. Our only test on a doped crystal whose bands overlap by over 0.1 eV in r²SCAN was Cu₃SbSe₄, which is really a semiconductor, and there it missed measured coefficients by up to 340 μV/K."}, "notes": ["The bands are VASP's, with its own PAW files, since our DFT code can't give spin–orbit coupling with the PAW files that we made to hold 4f in the core. So their gap without the coupling can differ from the ground state's.", "Each mass is that of one parabolic band with as many electrons and the same conductivity or Seebeck coefficient. Those are of the electrons alone, and count the undoped crystal's own among them.", "The values without an axis are for grains of all orientations side by side.", "While one sign of carrier conducts, the coefficient depends on how the relaxation time changes with energy, and not on its length. The second set of values has scattering in proportion to the density of states, which in doped crystals missed measurements by more, nearly always falling short, and sometimes had the wrong sign. Among undoped semimetals it had the measured sign in CoSi, NbP, NbAs, TaAs and ScAs, but on r²SCAN's bands not in Fe₂VAl.", "Doping only moves the Fermi level in the static crystal's bands, which is crude at 10²¹ per cm³. Phonon drag and polarons are left out, and whether the crystal can be so doped or so heated isn't calculated.", "The remaining notes are on the crystal's structure and ground state.", "Tm is calculated as trivalent, with its 4f electrons held in the core, so their moment and levels are left out. Its PAW file is pslibrary's, regenerated with an added f projector that was set by agreement with VASP."], "caution": "Some of these results are doubtful; see the notes after them.", "values": {"seebeck_coefficient_microvolt_per_K": null}, "structure": {"cell": {"a": 5.309, "c": 3.472}, "sites": [["Tm", "2a", 0, 0, 0], ["B", "4h", 0.1359, 0.6359, 0.5], ["C", "4h", 0.3373, 0.8373, 0.5]], "relaxed_in": "r²SCAN", "starting_structure": "a measured one from the Crystallography Open Database"}, "ground_state": {"method": "r²SCAN", "program": "our DFT code", "energy_above_hull_meV_per_atom": 0, "magnetic_order_without_4f_moments": "none"}, "notes_on_the_results": {"notes": ["The interpolation misses further points by about 15 meV, which is more than our check allows. So the figures are only a guide, and aren't counted as this crystal's values.", "The undoped crystal's own electrons and holes change the coefficient by 10 μV/K or more up to 10²⁰ per cm³ at 300 K, up to 10²¹ at 600 K and up to 10²¹ at 900 K, and the second set's often at heavier doping and lower temperature too. Those values hang on the overlap, and on giving electrons and holes the same relaxation time. r²SCAN can close a real gap.", "The bands have an overlap of 2.54 eV, against an overlap of 2.56 eV without spin–orbit coupling. A narrow gap or an overlap can change much with the method, and these results with it. The 4f electrons of Tm are held in the core. That leaves out their moments, which would scatter the carriers, and their levels, which may lie in the gap and trap them.", "Within 0.3 eV of their bottom, the conduction bands have minima at R (2 valleys). Valleys with a barrier of under 15 meV between them count as one.", "BoltzTraP2 interpolated the bands from 820 k-points that symmetry leaves distinct, and misses further points in and around the overlap by about 15 meV.", "If the real crystal has a gap, even HSE06 may leave it too narrow or closed, since the structure was relaxed without one, which can move the bonds that set it.", "The undoped values hang on the overlap, and the coefficient above all on the assumption that electrons and holes have the same relaxation time. At 900 K the two sets disagree even in its sign, so the bands alone don't settle it.", "The highest power factor is sought among the dopings of 10¹⁷ to 10²¹ per cm³ that give the coefficient the carriers' own sign, and leave the Fermi level within 0.5 eV of the overlap. At 300, 600 and 900 K it is still rising at one of those limits. At 300, 600 and 900 K its coefficient is under 100 μV/K in size, so the carriers' own conduction of heat would leave a poor thermoelectric."]}, "run_times": {"this_property": ["VASP, r²SCAN single point, 2 runs (10 atoms): 23 s (48 k-points, light settings) and 60 s (448 k-points) on 4 vCPUs (Intel Xeon).", "VASP, r²SCAN single point with band energies (10 atoms, 432 k-points, bands at 138 k-points): 4.2 min on 4 vCPUs (AMD EPYC).", "VASP, r²SCAN+SOC single point with band energies, 4 runs (10 atoms, 504 k-points): from 5.0 min (bands at 54 k-points) to 23 min (bands at 261 k-points) on 16 vCPUs, summing to 57 min.", "BoltzTraP2, band interpolation and Boltzmann transport (10 atoms, 16 bands, 820 irreducible k-points): 36 s on 4 vCPUs (AMD EPYC).", "BoltzTraP2, band interpolation and search for valleys (10 atoms, 16 bands, 820 irreducible k-points): 28 s on 4 vCPUs (AMD EPYC).", "Together these used 16 vCPU-hours."]}}